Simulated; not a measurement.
{"formula": "Sb2Te3", "space_group": "R-3m", "property": "point defect", "of": {"defect": "interstitial Fe"}, "method": {"name": "HSE06 supercell at one k-point, with the atoms relaxed from where r²SCAN+rVV10 left them after a search in PBEsol, and corrected for its size, with r²SCAN+rVV10's changes of energy in a larger supercell of 95 atoms", "program": "VASP 6.6.1, with our DFT code for the band gap and the permittivities, and pydefect 0.10.1 for the correction", "known_error": "Twelve levels of V to Ni in five semiconductors, none an oxide or halide, lay 0.2 eV too near the valence band on average and up to 0.75; those tests had no larger supercell and no relaxation in the hybrid. This method failed a later check on impurities in Ge, which was that check's only host with a gap under 1 eV. It missed 9 of 19 measured levels, and we allowed at most a fifth. With each missed one put at a band edge, it was off by 31% of the gap on average, and a guess of mid-gap by 24%. That leaves out 11 more, which it hadn't settled or hadn't been run for."}, "notes": ["Where Fe has a partly filled d or f shell, its levels are less sure, since its starting structures and spins come from semilocal functionals, and a hybrid too can misplace such a shell.", "Only its likeliest places were calculated, so a lower one may have been missed. Only the nearest neighbours are listed, so longer bonds may be left out.", "The remaining notes are on the crystal's structure and ground state.", "The ground state's two gaps alone don't show whether spin–orbit coupling has inverted the bands.", "Without spin–orbit coupling, a narrow gap in r²SCAN+rVV10 of a compound of Sb, Te, Hg or Tl can be too wide as well as too narrow.", "With spin–orbit coupling a gap in r²SCAN+rVV10 is usually too narrow, unless the bands are inverted, so it needn't be nearer the real one than the gap without."], "caution": "Some of these results are doubtful; see the notes after them.", "structure": {"cell": {"a": 4.284, "c": 30.999}, "sites": [["Sb", "6c", 0, 0, 0.3971], ["Te", "3a", 0, 0, 0], ["Te", "6c", 0, 0, 0.2148]], "relaxed_in": "r²SCAN+rVV10", "starting_structure": "a measured one from the Crystallography Open Database"}, "values": {"host_band_gap_eV": 0.45, "stable_charges": null, "transition_levels": [{"charges": "+2/+1", "above_valence_band_eV": null, "below_conduction_band_eV": null}, {"charges": "+1/0", "above_valence_band_eV": null, "below_conduction_band_eV": null}]}, "ground_state": {"method": "r²SCAN+rVV10", "program": "our DFT code", "energy_above_hull_meV_per_atom": 0, "magnetic_order": "none"}, "notes_on_the_results": {"notes": ["Charges from +4 to 0 were calculated, in a supercell of 50 atoms whose images lie 11.3 Å apart. There, at one mean-value k-point, away from Γ, VASP relaxed 38 defect structures with PBEsol, and then, with r²SCAN+rVV10, the best at each charge that the defect held. A relaxation stops, often at its first step in the second functional, once it is predicted to gain under 4 meV more in the first or 8 meV in the second, and that gain is counted. One that runs out of steps may have up to 50 meV left. The size correction (after Kumagai and Oba) uses a static permittivity of 26 to over 200 by axis, from our DFT code's perturbation theory with r²SCAN. That functional gives this crystal a direct gap of only 0.31 eV, so the permittivity is a rough one, from a coarse k-mesh that avoids the points of high symmetry.", "VASP then relaxed the perfect cell and four of the defect's structures in HSE06, on the same lattice but without dispersion forces. The perfect cell's atoms moved by up to 0.06 Å, which gained 0.09 eV, and the defect's structures were given the same moves beforehand. The valence-band top is the perfect cell's highest level, moved by r²SCAN's step from its k-point to the true top. The gap of 0.45 eV is HSE06's by our DFT code on r²SCAN's structure, plus the 0.01 eV by which relaxing widened it at the cell's k-point. These values leave out spin–orbit coupling, which narrows the ground state's gap by 0.20 eV.", "With r²SCAN+rVV10, VASP also relaxed the states that are stable or nearly so in a larger supercell, of 95 atoms whose images lie 14.9 Å apart, and corrected them likewise. That changed their energies by +0.09 eV at +3, +0.04 eV at +2, +0.16 eV at +1 and +0.13 eV at 0. HSE06 wasn't run in that cell, and its energies at those charges are given the same changes. A still larger cell might move a level by up to as much again, either way.", "As the Fermi level rises through the gap, the defect's charge seems to go from +2 to +1, then 0. (+2/+1) isn't settled: at a charge of +1, a further electron may well be held like the one before it, but this method can't show by how much. (+1/0) isn't settled: at a charge of +1, a further electron may well be held like the one before it, but this method can't show by how much. It isn't known whether the defect can turn negative.", "Counting from the valence-band top, the study from r²SCAN+rVV10's energies, in HSE06's gap of 0.44 eV on r²SCAN's structure, has (+2/+1) at 0.10 eV; (+1/0) at 0.37 eV.", "At a charge of +2, with four unpaired electrons and 94% of the atoms' spin on one Fe, it has 6 Te at 2.85 to 2.93 Å and 2 Sb at 3.35 to 3.38 Å.", "In HSE06 some of the charge is in a band at a charge of +3 and 0, so those are left out.", "The defect's own relaxation in HSE06 gained 0.15 eV at +2 and 0.03 eV at +1.", "These further numbers aren't settled. A state at a charge of 0 isn't counted, since some of the charge is in a band. If it is counted, then by HSE06's own states, at +3, +2, +1 and 0, (+2/+1) lies 0.00 eV inside the conduction band, and (+1/0) lies 0.21 eV inside the conduction band. The energy of so spread an electron depends on the cell. At its one k-point, the perfect crystal's lowest empty level lies 0.14 eV above the conduction-band bottom, and the electron gains up to 0.08 eV by exchange with itself.", "This defect has settled charges or levels only in r²SCAN+rVV10, so no other functional confirms them.", "The remaining notes are on the crystal's structure and ground state.", "Learned potentials relaxed some other structures of this formula and put them higher, and DFT didn't calculate them, so one may still be lower."]}, "run_times": {"this_property": ["Our DFT code, r²SCAN single point, 2 runs (5 atoms): 3 s (64 k-points) and 5 s (338 k-points) on 4 vCPUs (AMD EPYC 9R45).", "Our DFT code, r²SCAN single point with band energies (5 atoms, 169 k-points, bands at 88 k-points): 3 s on 16 vCPUs (Intel Xeon).", "Our DFT code, r²SCAN single point with band energies, 4 runs (5 atoms): from 3 s (121 k-points, bands at 4 k-points) to 5 s (169 k-points, bands at 23 k-points) on 4 vCPUs, summing to 16 s.", "Our DFT code, HSE06 single point with band energies (5 atoms, 100 k-points, bands at 8 k-points): 64 s on 16 vCPUs (AMD EPYC).", "Our DFT code, r²SCAN DFPT permittivity and Born charges with their ground state (5 atoms, 50 k-points): 73 s on 4 vCPUs (AMD EPYC).", "Our DFT code, r²SCAN DFPT Γ-point phonons with their ground state (5 atoms, 50 k-points): 2.5 min on 4 vCPUs (AMD EPYC).", "pydefect, finite-size charge corrections, 42 runs: 2 to 5 s each on 4 vCPUs (AMD EPYC), summing to 1.9 min.", "Its runs, timed or not, include those on the perfect crystal, and the semilocal search for the defect's structures."]}}